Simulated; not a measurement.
{"formula": "LiFe5O8", "space_group": "P4_332", "property": "effective masses", "method": {"name": "r²SCAN+U without spin–orbit coupling or phonons, as the bare bands' conductivity masses, averaged over each edge's carriers at 300 K", "program": "The DFT code and BoltzTraP2 26.3.1", "known_error": "We have no test on magnets, whose masses depend strongly on the functional and the U."}, "notes": ["The distance to the next band is the least at one k-point, among the states within 0.1 eV of the edge.", "A density-of-states mass is that of one band with both spins which would hold as many carriers.", "The moments are held in their order, which a real crystal may have lost at 300 K. Another order, even of nearly the same energy, can halve or double a heavy mass.", "These masses can depend strongly on the U, and with the same U two codes differed by a quarter in one of our tests. Real carriers in such a crystal may hop as small polarons, which are left out.", "The remaining notes are on the crystal's structure and ground state.", "In our tests on oxides, the gap in r²SCAN with a U missed measured ones by 0.5 eV on average, and was about as often too wide as too narrow.", "r²SCAN+U can choose the wrong magnetic order, or give one to a crystal that really has none."], "structure": {"cell": {"a": 8.344}, "sites": [["Li", "4a", 0.125, 0.125, 0.125], ["Fe", "8c", 0.4979, 0.4979, 0.4979], ["Fe", "12d", 0.125, 0.6325, 0.6175], ["O", "8c", 0.3655, 0.3655, 0.3655], ["O", "24e", 0.1166, 0.1176, 0.8723]], "relaxed_in": "r²SCAN+U (U = 2.5 eV on Fe)", "starting_structure": "a measured one from the Crystallography Open Database"}, "values": {"electron_mass_mₑ": 3.0, "electron_density_of_states_mass_mₑ": 1.6, "effective_density_of_conduction_states_at_300_K_per_cm3": 4.9e+19, "conduction_bottom_at": "Γ", "distance_to_the_next_conduction_band_of_its_spin_eV": 0.04, "distance_to_the_conduction_bottom_of_the_other_spin_eV": 0.52, "hole_mass_mₑ": 2.3, "hole_density_of_states_mass_mₑ": 2.7, "effective_density_of_valence_states_at_300_K_per_cm3": 1.1e+20, "valence_top_at": "Γ", "distance_to_the_next_valence_band_of_its_spin_eV": 0.0, "distance_to_the_valence_top_of_the_other_spin_eV": 0.35}, "ground_state": {"method": "r²SCAN+U", "program": "dft", "energy_above_hull_meV_per_atom": 0, "magnetic_order": "ferrimagnetic"}, "notes_on_the_results": {"notes": ["Three bands of one spin meet at the valence top, to within 5 meV."]}, "run_times": {"this_property": ["r²SCAN+U single point with band energies, 7 runs (56 atoms, 5×5×5 k-mesh, spin-polarised): from 42 s (bands at 10 k-points) to 5.7 min (bands at 160 k-points) on 16 vCPUs, summing to 29 min.", "BoltzTraP2, band interpolation and Boltzmann transport (56 atoms, 35 bands, 75 irreducible k-points): 6 s on 4 vCPUs (Intel Xeon).", "Together these used 7.7 vCPU-hours."]}}